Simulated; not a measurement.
{"formula": "La5Os2O12", "space_group": "C2/m", "property": "relaxed structure and formation energy", "method": {"name": "r²SCAN", "program": "dft", "known_error": "On oxides and halides in our tests, it missed measured formation enthalpies by 0.07 eV per atom and volumes by 1% on average. Its competing phases and elements may have used any of our builds. Put on one zero, their energies agreed within 0.13 meV per atom in nine of ten, but about one magnetic run in fifty ended in another state."}, "notes": ["A learned potential took the relaxation's first steps, and DFT finished it. No distortion of lower symmetry was looked for, except any that an order of spins or orbitals brings, so the crystal may be unstable against one.", "The values with spin–orbit coupling rest on a further run, with no atom moved and the spins started along c. All the others leave it out.", "The hull is built from a list of measured and predicted phases of these elements, in the same method. Most of those were relaxed by a learned potential and then loosely by DFT, which in a few left the potential's cell as it was.", "In our tests the cohesive energies of 22 transition metals missed by 0.4 eV per atom on average, and a compound carries its elements' errors in proportion.", "A label such as La1 counts that element's sites, in the structure's order.", "The formation energy is relative to double hcp La, hcp Os and O₂ molecules.", "Our list of phases has no other structure of this formula, so none was compared.", "Its gap is called direct or indirect in the zone of the magnetic cell, which is twice as large as the crystal's primitive cell and folds its bands.", "The magnetic orders were compared without spin–orbit coupling, which is strong on Os, and can change which is lowest.", "r²SCAN can choose the wrong magnetic order, or give one to a crystal that really has none."], "caution": "Some of these results are doubtful; see the notes after them.", "structure": {"cell": {"a": 13.147, "b": 5.79, "c": 7.954, "beta": 107.78}, "sites": [["La", "2a", 0, 0, 0], ["La", "4i", 0.3082, 0, 0.1462], ["La", "4i", 0.3122, 0, 0.6663], ["Os", "4h", 0, 0.2185, 0.5], ["O", "4i", 0.001, 0, 0.6928], ["O", "4i", 0.501, 0, 0.6585], ["O", "8j", 0.1554, 0.2504, 0.0774], ["O", "8j", 0.1576, 0.2438, 0.5776]], "relaxed_in": "r²SCAN", "before_relaxation": {"source": "a calculated one from the Alexandria database", "space_group": "C2/m", "cell": {"a": 13.031, "b": 6.084, "c": 7.836, "beta": 107.47}, "sites": [["La", "2a", 0, 0, 0], ["La", "4i", 0.3071, 0, 0.1426], ["La", "4i", 0.3089, 0, 0.6676], ["Os", "4h", 0, 0.2356, 0.5], ["O", "4i", 0.0007, 0, 0.6835], ["O", "4i", 0.4998, 0, 0.6672], ["O", "8j", 0.1553, 0.2496, 0.078], ["O", "8j", 0.1585, 0.2545, 0.5783]]}}, "values": {"formation_energy_eV_per_atom": -2.881, "energy_above_hull_meV_per_atom": 44, "cohesive_energy_eV_per_atom": 6.56, "band_gap_eV": 0.39, "gap_is_direct": false, "least_direct_gap_eV": 0.42, "density_g_per_cm3": 7.3, "volume_Å3_per_atom": 15.17, "magnetic_order": "antiferromagnetic", "kind_of_order_is_decided_in_this_method": true, "net_moment_μB_per_formula_unit": 0.0, "formation_energy_with_spin_orbit_eV_per_atom": -2.886, "band_gap_with_spin_orbit_eV": 0.3, "dimensions_of_bonding": 3, "is_polar": false, "nearest_neighbours_Å": {"Os–O": 1.98, "La–O": 2.4}, "neighbours": {"La1": "6 O (4 at 2.43 and 2 at 2.45 Å) [LaO₆ octahedron, angles 73 to 107°]", "La2 and La3": "7 O at 2.40 to 2.57 Å", "Os": "6 O (4 at 1.98 and 2 at 2.06 Å) and 1 Os at 2.53 Å [OsO₆ octahedron, angles 75 to 101°]", "O1": "2 Os at 1.98 Å (79° apart) and 1 La at 2.45 Å", "O2": "2 Os at 2.06 Å (105° apart) and 2 La at 2.50 and 2.52 Å", "O3": "4 La (1 at 2.40, 2 at 2.43 and 1 at 2.45 Å)", "O4": "1 Os at 1.98 Å and 3 La (1 at 2.40 and 2 at 2.57 Å)"}, "shortest_distances_of_other_pairs_Å": {"La–Os": 3.53, "La–La": 3.74}, "lowest_mixture_of_other_formulas": [{"formula": "La3OsO7", "space_group": "Cmcm", "share_of_atoms": 0.579, "formation_energy_eV_per_atom": -2.988, "structure_is_from": "the Materials Project"}, {"formula": "La2OsO5", "space_group": "I4/m", "share_of_atoms": 0.421, "formation_energy_eV_per_atom": -2.839, "structure_is_by_analogy": true}], "energy_above_that_mixture_meV_per_atom": 44}, "notes_on_the_results": {"notes": ["Through its 6 O, La1 shares edges with 2 La, and corners with 8 La (La–O–La 119 to 120°) and 4 Os. Through its 7 O, La2 shares edges with 7 La and 2 Os, and corners with 3 La. Through its 7 O, La3 shares edges with 6 La and 2 Os, and corners with 3 La and 2 Os. Through its 6 O, Os shares edges with 4 La and 2 Os, and corners with 4 La.", "The relaxed crystal is itself among the listed phases, one from Alexandria.", "Spin–orbit coupling changes the gap by at most a third, and on average narrows the direct gaps by under a third of the least one, so the bands are taken not to be inverted by it. Its band edges weren't searched for again with spin–orbit coupling, so its gap with that may be too wide.", "Without a U, the gap in r²SCAN of a compound with moments on an open d shell can be several times too narrow."]}, "run_times": {"relaxation_and_ground_state": ["The learned potential PET-MAD, first guess at the structure, which DFT may not use (19 atoms): 12 s on 4 vCPUs (Intel Xeon).", "r²SCAN single point, 14 runs: from 16 s (19 atoms, 72 k-points, light settings) to 3.2 min (19 atoms, 72 k-points, spin-polarised, light settings) on 4 vCPUs, summing to 13 min.", "r²SCAN single point, 3 runs (38 atoms, spin-polarised): from 3 s (36 k-points, light settings) to 4 s (50 k-points, light settings) on one H100 GPU, summing to 12 s.", "r²SCAN single point, 2 runs (spin-polarised): 39 s (19 atoms, 336 k-points) and 45 s (38 atoms, 50 k-points, light settings) on 16 vCPUs (Intel Xeon).", "r²SCAN relaxation, 3 runs (spin-polarised): from 31 s (38 atoms, 32 k-points, 6 steps) to 57 s (19 atoms, 135 k-points, 6 steps) on 16 vCPUs, summing to 2.0 min.", "r²SCAN relaxation (19 atoms, 135 k-points, 8 steps): 2.0 min on 4 vCPUs (Intel Xeon Platinum 8124M).", "r²SCAN single point with band energies, 2 runs (38 atoms, 72 k-points, spin-polarised): 48 s (bands at 52 k-points) and 2.3 min (bands at 144 k-points) on 16 vCPUs (Intel Xeon).", "r²SCAN single point with band energies (38 atoms, 24 k-points, bands at 14 k-points, spin-polarised): 67 s on 4 vCPUs (AMD EPYC 9R45).", "r²SCAN+SOC single point with band energies (38 atoms, 24 k-points, bands at 14 k-points): 95 s on 16 vCPUs (Intel Xeon).", "Together these used 3.3 vCPU-hours and 12 s of an H100."]}}